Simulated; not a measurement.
{"formula": "Er3Fe2Ge3", "space_group": "Cmcm", "property": "orbital make-up of the electronic states", "method": {"name": "r²SCAN, with Löwdin's projections of the states", "program": "our DFT code", "known_error": "In our tests on 61 crystals, our DFT code and VASP agreed within 0.05 eV on a centre and 1 point on a share nine times in ten, but another choice of orbitals often changes a share by 10 to 60% of itself, and typically moves a centre by 0.1 eV, or by 0.3 for an early metal's d and 0.7 for a metal's p."}, "notes": ["Our DFT code projects the states on free atoms' orbitals, made orthogonal by Löwdin's method, and our own script averages over energy, so counts and shares are approximate.", "A shell's centre is the mean energy of the middle 80% of its filled states, over all its element's atoms, and its marks are the means around their 10% and 90% points. Its count includes its share of the bonds, so a formally empty shell has one too.", "Energies are from the Fermi level, and states are counted down to −12 eV, or −17 for Er 5d, Ge 4s and Ge 4p. A shell may have gaps between its marks, so its centre is a mean and needn't be a level. Weight in a distant band can pull a mark far out, and the centre too.", "Densities of states are of both spins, and are converged to about 5%, except beside narrow peaks and in dips. Those at the Fermi level are averaged over about 0.1 eV, so beside a steep edge they take in its tail.", "The rest of the states lies in shells that aren't named, such as most elements' outer s, or in no orbital, as between the atoms. Most metals' empty p shells aren't projected on, so their neighbours' counts and shares take in part of that weight.", "The d shell of Er is wide enough to take in part of the neighbours' states, so its weight in the filled states and at the Fermi level can be too high.", "The remaining notes are on the crystal's structure and ground state.", "Er is calculated as trivalent, with its 4f electrons held in the core, so their moment and levels are left out. Its PAW file is pslibrary's, regenerated with an added f projector that was set by agreement with VASP.", "r²SCAN puts the magnetic metals Cr, Fe and Co too low in energy beside many of their compounds, so one that has been made can seem unstable, most of all where that element is among its competing phases.", "r²SCAN can give a metal moments that are too large, or that the real one lacks, and can choose the wrong order."], "caution": "The crystal's structure or ground state is in some doubt; see the notes after the results.", "values": {"filled_shells": {"Er 5d": {"electrons_per_atom": 2.2, "centre_eV": -2.48, "lower_mark_eV": -7.5, "upper_mark_eV": -0.4}, "Fe 3d": {"electrons_per_atom": 6.7, "centre_eV": -2.67, "lower_mark_eV": -4.1, "upper_mark_eV": -0.6}, "Ge 4s": {"electrons_per_atom": 1.4, "centre_eV": -9.05, "lower_mark_eV": -10.5, "upper_mark_eV": -5.7}, "Ge 4p": {"electrons_per_atom": 3.2, "centre_eV": -2.95, "lower_mark_eV": -5.2, "upper_mark_eV": -1.2}}, "states_at_the_fermi_level_per_eV_per_atom": 0.51, "mean_states_per_eV_per_atom_in_ranges_from_the_fermi_level": {"−1.5 to 0 eV": 0.66, "−0.3 to 0 eV": 0.52, "0 to 0.3 eV": 0.58, "0 to 1.5 eV": 0.69}, "shares_at_the_fermi_level_percent": {"Fe 3d": 54, "Er 5d": 30, "Ge 4p": 8, "Ge 4s": 1, "the rest": 7}, "states_at_the_fermi_level_per_eV_per_atom_of_its_element": {"Er 5d": 0.4, "Fe 3d": 1.11, "Ge 4s": 0.01, "Ge 4p": 0.11}}, "structure": {"cell": {"a": 4.189, "b": 10.553, "c": 13.814}, "sites": [["Er", "4c", 0, 0.1409, 0.25], ["Er", "8f", 0, 0.4207, 0.1113], ["Fe", "8f", 0, 0.2856, 0.5883], ["Ge", "4c", 0, 0.8387, 0.25], ["Ge", "8f", 0, 0.1192, 0.0421]], "relaxed_in": "r²SCAN", "starting_structure": "a calculated one from the Materials Project"}, "ground_state": {"method": "r²SCAN", "program": "our DFT code", "energy_above_hull_meV_per_atom": 59, "magnetic_order_without_4f_moments": "antiferromagnetic"}, "notes_on_the_results": {"notes": ["Within 1.5 eV of the Fermi level the density of states, per eV and atom and averaged over about 0.1 eV, is highest (0.92) at +0.95 eV. Within 1.5 eV of the Fermi level it is lowest (0.42) at the upper end of that range.", "The remaining notes are on the crystal's structure and ground state.", "In its magnetic order, a distortion shifts atoms by up to 0.04 Å, which is averaged out in the structure that is given."]}, "run_times": {"this_property": ["Our DFT code, r²SCAN single point with density of states (32 atoms, 105 k-points, 540-point k-mesh for the density of states, spin-polarised): 11 min on 16 vCPUs (AMD EPYC)."]}}